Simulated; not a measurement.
{"formula": "MnAuAl2", "space_group": "P4/mmm", "property": "electric field gradients and quadrupole couplings", "method": {"name": "r²SCAN", "program": "dft", "known_error": "These runs use the DFT code's usual PAW data, as the ground state did."}, "notes": ["The gradients are for atoms at rest. Vzz is the tensor's principal value of largest size. A coupling is the size of eQVzz/h, for the isotope's tabulated quadrupole moment Q (Stone, IAEA, INDC(NDS)-0833, 2021).", "Spin–orbit coupling is left out, which can move the gradients at and beside Au. In our tests it moved some heavy elements' by next to nothing, and Bi's in Bi₂Se₃ by over half.", "The gradients are those of the magnetic state, whose order, uneven filling of the orbitals or slight distortion can give a site a gradient or an asymmetry that the structure's symmetry forbids. Where it makes a site's atoms differ, the largest is given. An NQR line leaves out the hyperfine field of that order, which would split it.", "The remaining notes are on the crystal's structure and ground state.", "r²SCAN can give a metal moments that are too large, or that the real one lacks, and can choose the wrong order."], "caution": "Some of these results are doubtful; see the notes after them.", "values": {"sites": {"Mn": {"Vzz_1e21_V_per_m2": 3.5, "asymmetry": 0.0, "isotope": "55Mn", "quadrupole_coupling_size_MHz": 28.0, "highest_NQR_line_MHz": 8.39}, "Au": {"Vzz_1e21_V_per_m2": 3.59, "asymmetry": 0.0, "Vzz_axis": "along c", "isotope": "197Au", "quadrupole_coupling_size_MHz": 47.5, "highest_NQR_line_MHz": 23.8}, "Al": {"Vzz_1e21_V_per_m2": 0.28, "asymmetry": 0.0, "isotope": "27Al", "quadrupole_coupling_size_MHz": 0.979, "highest_NQR_line_MHz": 0.294}}}, "structure": {"cell": {"a": 2.869, "c": 7.25}, "sites": [["Mn", "1a", 0, 0, 0], ["Au", "1b", 0, 0, 0.5], ["Al", "2h", 0.5, 0.5, 0.2344]], "relaxed_in": "r²SCAN", "starting_structure": "a calculated one from the Alexandria database"}, "ground_state": {"method": "r²SCAN", "program": "dft", "energy_above_hull_meV_per_atom": 118, "magnetic_order": "antiferromagnetic"}, "notes_on_the_results": {"notes": ["By Löwdin's projections in the DFT code, Au's d orbitals hold 9.61 electrons, and dxy + dx²−y² − (dxz + dyz)/2 − dz² is +0.02, with z along the axis of Vzz. These counts move charge from anions to cations, so they compare only between sites with like neighbours, and to about 0.03 electron. A positive imbalance makes Vzz more positive, but uneven p orbitals, which aren't counted, often outweigh it.", "The gradient at Au is less sure than the known error says. Those of linear gold(I) were 11 to 38% too small, and those of square-planar gold(III) up to 1.9 mm/s off, most of all where the measured one is near zero.", "At Mn and Al, a coarser mesh of k-points may change the gradient by up to a quarter, or by 0.04 × 10²¹ V/m² where it is small.", "The remaining notes are on the crystal's structure and ground state.", "The crystal's relaxation moved far from the starting structure."]}, "run_times": {"this_property": ["r²SCAN single point with electric field gradients (8 atoms, 3,136 k-points, spin-polarised): 3.8 min on 4 vCPUs (Intel Xeon).", "r²SCAN single point with electric field gradients on a coarser k-mesh as a check (8 atoms, 1,452 k-points, spin-polarised): 2.7 min on 4 vCPUs (Intel Xeon).", "r²SCAN single point (8 atoms, 1,734 k-points, spin-polarised): 37 s on 16 vCPUs (Intel Xeon).", "Together these used 36 vCPU-minutes."]}}